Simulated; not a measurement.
{"formula": "PdAuTe4", "space_group": "P2/m", "property": "plasma frequency and Fermi velocity", "method": {"name": "r²SCAN+rVV10", "program": "The DFT code and BoltzTraP2 26.3.1", "known_error": "In our tests on 28 metals, its plasma frequencies missed the measured ones by 13% in the median and were mostly too high, most of all in the magnets Fe and FeSn, at 1.7 and 2.6 times the measured."}, "notes": ["BoltzTraP2 interpolated the bands from 927 irreducible k-points. The sums over the Fermi surface are at 300 K, without spin–orbit coupling. The plasma frequency is Drude's, unscreened. All electrons are taken to have one mean free path λ, which isn't calculated. Correlations that make electrons heavier are left out."], "structure": {"cell": {"a": 5.174, "b": 4.092, "c": 7.32, "beta": 89.75}, "sites": [["Pd", "1a", 0, 0, 0], ["Au", "1f", 0, 0.5, 0.5], ["Te", "2m", 0.2536, 0, 0.6723], ["Te", "2n", 0.294, 0.5, 0.1332]], "relaxed_in": "r²SCAN+rVV10", "starting_structure": "a calculated one, made by putting other elements into a structure from the Materials Project or the Crystallography Open Database and relaxing it with the learned potential PET-OMat"}, "values": {"plasma_frequency_eV": 4.76, "rms_fermi_velocity_1e5_m_per_s": 6.76, "resistivity_times_mean_free_path_1e-16_ohm_m2": 15.9, "lowest_plasma_frequency_eV": 4.4, "highest_plasma_frequency_eV": 5.11, "resistivity_times_mean_free_path_along_best_axis_1e-16_ohm_m2": 14.3, "resistivity_times_mean_free_path_along_worst_axis_1e-16_ohm_m2": 17.9}, "ground_state": {"method": "r²SCAN+rVV10", "program": "dft", "energy_above_hull_meV_per_atom": 3, "magnetic_order": "none"}, "notes_on_the_results": {"notes": ["The plasma frequency is 5.11 eV at 25° from [101], 4.75 along b and 4.40 at 5° from [10−1], with a root mean square of 4.76. On their own k-mesh, these sums have 0.49 states per eV and atom at the Fermi level.", "The resistivity times λ is 14.3 × 10⁻¹⁶ Ω m² at 27° from a, 15.8 along b and 17.9 at 9° from [10−1], with a harmonic mean of 15.9."]}, "run_times": {"this_property": ["r²SCAN+rVV10 single point with band energies, 5 runs (6 atoms, 280 k-points): from 9 s (bands at 140 k-points) to 17 s (bands at 927 k-points) on 16 vCPUs (AMD EPYC), summing to 65 s.", "BoltzTraP2, band interpolation and Boltzmann transport, 3 runs (6 atoms, 6 bands): from 9 s (140 irreducible k-points) to 13 s (927 irreducible k-points) on 4 vCPUs (AMD EPYC), summing to 34 s.", "Together these used 20 vCPU-minutes."]}}